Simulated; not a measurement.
{"formula": "CdIn2Te4", "space_group": "I-4", "property": "relaxed structure and ground state", "method": {"name": "r²SCANh", "program": "dft", "in_general": "The crystal is relaxed with density functional theory in a plane-wave PAW code, using r²SCANh, a hybrid of r²SCAN with a tenth of exact exchange, with spin. DFT starts from a learned potential's guess (PET-MAD or PET-OMat) where that lies near the starting structure, and from the starting structure too where the guess goes far. A few collinear magnetic orders are tried wherever a moment survives, and the relaxation keeps the starting symmetry unless such an order lowers it. All this is at 0 K, for perfectly ordered crystals, without zero-point energy, spin–orbit coupling, a Hubbard U or long-range dispersion forces. Here r²SCAN relaxes each crystal first and searches its magnetic orders. r²SCANh then relaxes it again on a coarser k-mesh, and its energy is corrected to the usual mesh by the change that r²SCAN shows between the two. That leaves an error of about 2 meV per atom in an insulator, and up to 20 in a metal. Where both functionals give a crystal no moments and a gap of over 0.15 eV, and r²SCAN shows that the coarser mesh displaces its structure, that is corrected in the same way.", "caveats": ["Spin–orbit coupling, which is left out, may narrow this gap. In our tests on 257 tellurides, pooled over methods from PBE and r²SCAN to hybrids and G₀W₀, it took 0.2 eV off the gap in the median, and up to 0.6."]}, "structure": {"cell": {"a": 6.362, "c": 12.524}, "sites": [["Cd", "2a", 0, 0, 0], ["In", "2b", 0, 0, 0.5], ["In", "2c", 0, 0.5, 0.25], ["Te", "8g", 0.2281, 0.2662, 0.6359]], "relaxed_in": "r²SCANh", "starting_structure": "a measured one from the Crystallography Open Database", "before_relaxation": {"space_group": "I-4", "cell": {"a": 6.205, "c": 12.401}, "sites": [["Cd", "2a", 0, 0, 0], ["In", "2b", 0, 0, 0.5], ["In", "2c", 0, 0.5, 0.25], ["Te", "8g", 0.24, 0.26, 0.63]]}}, "values": {"volume_Å3_per_atom": 36.2, "density_g_per_cm3": 5.59, "formation_energy_eV_per_atom": -0.554, "band_gap_eV": 1.84, "least_direct_gap_eV": 1.84, "magnetic_order": "none"}, "measured": ["Measured at an unlisted temperature: a = 6.205 Å and c = 12.401 Å (Hahn et al., Zeitschrift für anorganische und allgemeine Chemie 279, 241, 1955; COD 1537379). The relaxed volume is 6.2% larger. In the measured cell, the relaxed fractional coordinates put every atom within 0.12 Å of its measured place."], "notes_on_the_results": {"notes": ["Relaxed CdIn₂Te₄: space group I-4, 7 atoms in the primitive cell, 36.20 Å³ per atom, 5.59 g/cm³", "Neighbours: Cd has 4 Te at 2.85 Å [CdTe₄ tetrahedron]. In1 has 4 Te at 2.81 Å [InTe₄ tetrahedron, angles 105 to 112°]. In2 has 4 Te at 2.81 Å [InTe₄ tetrahedron, angles 105 to 119°]. Te has 2 In at 2.81 Å and 1 Cd at 2.85 Å.", "Formation energy: −0.554 eV per atom, from hcp Cd (space group P6_3/mmc), tetragonal In (space group I4/mmm) and trigonal Te (space group P3_121).", "Magnetism: no moments.", "r²SCAN had relaxed the crystal to 36.36 Å³ per atom.", "Band gap (r²SCANh): 1.84 eV, direct, at Γ. Spin–orbit coupling, which is left out, may narrow this gap. In our tests on 257 tellurides, pooled over methods from PBE and r²SCAN to hybrids and G₀W₀, it took 0.2 eV off the gap in the median, and up to 0.6. On this structure r²SCAN's gap is 1.39 eV, and direct."]}, "run_times": {"this_calculation": ["r²SCAN single point, 3 runs (7 atoms): from 8 s (3×3×3 k-mesh) to 21 s (6×6×6 k-mesh) on 4 vCPUs (Intel Xeon), summing to 40 s.", "r²SCAN relaxation (7 atoms, 36 k-points, 5 steps): 10 s on 4 vCPUs (AMD EPYC 9R45).", "r²SCAN relaxation (7 atoms, 144 k-points, 5 steps): 10 s on 16 vCPUs (AMD EPYC).", "r²SCANh relaxation (7 atoms, 3×3×3 k-mesh, 4 steps): 20 s on 16 vCPUs (AMD EPYC).", "r²SCAN single point with band energies, 2 runs (7 atoms, 36 k-points): 13 s (bands at 13 k-points) and 22 s (bands at 49 k-points) on 4 vCPUs (Intel Xeon).", "r²SCANh single point with band energies (7 atoms, 75 k-points, bands at 4 k-points): 45 s on 16 vCPUs (AMD EPYC).", "Together these used 26 vCPU-minutes."]}}